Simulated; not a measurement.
{"formula": "KAsOF4", "space_group": "P2_1/c", "property": "surface energy and band edges", "of": {"face": "(1 0 0)", "termination": "K, with F at 0.43 Å beneath it as cut"}, "method": {"name": "r²SCAN on a slab, with HSE06 for the band edges that are marked so", "program": "dft", "known_error": "In our tests on ten faces, ionisation energies were on average 0.4 eV off in HSE06 and 0.8 in r²SCAN, and up to 1.1 and 1.7 too low (MgO), and seven faces' affinities 0.3 and 0.4 eV off on average, and up to 0.9 and 1.2; the surface energy is untested."}, "notes": ["The cut breaks 14.7 K–F (2.71 to 2.75 Å) bonds per nm², for the two new faces together.", "The slab is bare and stoichiometric. A learned potential (PET-OMat) chose its cut and starting positions, from which r²SCAN relaxed it, with its middle held. A reconstruction may have been missed.", "The remaining notes are on the crystal's structure and ground state.", "The gap of a halide in r²SCAN is typically 25 to 35% too narrow, by our tests."], "values": {"surface_energy_J_per_m2": 0.19, "ionisation_energy_eV": 7.8, "electron_affinity_eV": 2.8, "ionisation_energy_hse06_eV": 8.83, "electron_affinity_hse06_eV": 2.43, "gap_at_face_eV": 5.0, "tensile_surface_stress_averaged_over_directions_N_per_m": -0.1, "outer_atoms_move_out_from_slab_middle_A": {"K": -0.5}}, "structure": {"cell": {"a": 5.148, "b": 5.732, "c": 14.287, "beta": 109.79}, "sites": [["K", "4e", 0.1566, 0.1315, 0.1504], ["As", "4e", 0.4808, 0.1207, 0.418], ["O", "4e", 0.3111, 0.1112, 0.5088], ["F", "4e", 0.2455, 0.5789, 0.8367], ["F", "4e", 0.2845, 0.6585, 0.52], ["F", "4e", 0.2681, 0.157, 0.8481], ["F", "4e", 0.3426, 0.6116, 0.1684]], "relaxed_in": "r²SCAN", "starting_structure": "a measured one from the Crystallography Open Database", "slab": {"atoms": 140, "thickness_A": 24.2, "surface_cell": {"a": 5.73, "b": 14.29, "gamma": 90.0}}}, "ground_state": {"method": "r²SCAN", "program": "dft", "energy_above_hull_meV_per_atom": 0, "magnetic_order": "none"}, "run_times": {"this_property": ["The learned potential PET-OMat, first guess at the structure, which DFT may not use (28 atoms): 9 s on 4 vCPUs (AMD EPYC).", "The learned potential PET-OMat, screening and relaxations of candidate slabs, 4 runs: from 2.8 min (at most 128 atoms, 1 face) to 9.7 min (at most 128 atoms, 13 faces) on 16 vCPUs, summing to 21 min.", "r²SCAN relaxation in a fixed cell, 6 runs (cell with vacuum): from 14 s (28 atoms, 12 k-points, 4 steps) to 3.3 min (140 atoms, 6 k-points, 5 steps) on 16 vCPUs (Intel Xeon), summing to 7.5 min.", "r²SCAN single point, 5 runs (28 atoms): from 18 s (9 k-points, cell with vacuum) to 38 s (16 k-points, cell with vacuum) on 4 vCPUs (Intel Xeon), summing to 2.2 min.", "r²SCAN single point, 7 runs (cell with vacuum): from 18 s (84 atoms, 2 k-points) to 95 s (140 atoms, 6 k-points) on 16 vCPUs (Intel Xeon), summing to 6.0 min.", "r²SCAN single point with band energies, 3 runs (cell with vacuum): from 48 s (56 atoms, 16 k-points, bands at 28 k-points) to 2.8 min (140 atoms, 6 k-points, bands at 17 k-points) on 16 vCPUs (Intel Xeon), summing to 6.0 min.", "r²SCAN single point with band energies (28 atoms, 18 k-points, bands at 1 k-point): 15 s on 4 vCPUs (Intel Xeon).", "HSE06 single point with band energies (28 atoms, 18 k-points, bands at 2 k-points): 23 s on 16 vCPUs (Intel Xeon).", "HSE06 single point, 3 runs (cell with vacuum): from 46 s (28 atoms, 9 k-points) to 3.2 min (84 atoms, 3 k-points) on 16 vCPUs (Intel Xeon), summing to 5.3 min.", "Together these used 12 vCPU-hours.", "These runs were for 3 cuts of its faces together."]}}